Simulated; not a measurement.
{"formula": "ZnCr2S4", "space_group": "Fd-3m", "property": "the phonon spectrum, its stability, and the vibrational entropy and zero-point energy", "method": {"name": "harmonic phonons, starting from the crystal as relaxed in r²SCAN", "program": "dft", "settings": {"functional": "r2SCAN"}, "run_in": "r²SCAN", "as_run": ["Harmonic phonons with r²SCAN, by frozen waves at 3 distinct wavevectors, interpolated by phonopy from a superlattice that is at least 14 Å across. The LO–TO splitting is from Born charges and ε∞ found by perturbation theory with PBEsol+U, on the crystal as relaxed in that."], "by_quantity": ["standard entropy: r²SCAN, harmonic, at 298 K", "heat capacity: r²SCAN, harmonic, at constant volume, at 298 K", "highest phonon at Γ without LO–TO splitting: r²SCAN, harmonic"], "in_general": "Force constants come from frozen waves, after relaxing the crystal again if the functional is another, and the LO–TO splitting from Born charges. Anharmonicity is left out, so a structure that heat keeps stable can have imaginary modes. Soft modes depend strongly on the cell, and therefore on the functional. Nine in ten simple crystals' entropies lie within 6% of measured ones (76 tests; CRC Handbook; Robie and Hemingway, 1995). The DFT code gives the forces and Born charges. Our own scripts find the force constants and frequencies at the calculated wavevectors. phonopy interpolates between them, and the scripts sum over its modes."}, "notes": ["Dispersion: every mode's frequency in cm⁻¹ along three lines from Γ, in the reciprocal axes of the conventional cell, up to the wave that doubles the primitive cell. A point with * is interpolated. At ζ = 0 the modes have the field of a long wave along that line."], "values": {"has_no_imaginary_phonon_by_r²SCAN": true, "lowest_optical_phonon_at_Γ_(negative_if_imaginary)_by_r²SCAN_in_cm⁻¹": 130, "highest_phonon_at_Γ_without_the_LO_shift_by_r²SCAN_in_cm⁻¹": 386, "lowest_phonon_among_the_waves_that_double_the_cell_(negative_if_imaginary)_by_r²SCAN_in_cm⁻¹": 78, "most_imaginary_phonon_(negative_or_0_if_there_is_none)_by_r²SCAN_in_cm⁻¹": 0, "top_of_the_phonon_spectrum_by_r²SCAN_in_cm⁻¹": 399, "mean_phonon_frequency_by_r²SCAN_in_cm⁻¹": 250, "ratio_of_the_lowest_phonon_gap's_upper_edge_to_its_lower_(1_if_there_is_no_gap)_by_r²SCAN": 1, "zero-point_energy_by_r²SCAN_in_meV_per_atom": 46.6, "vibrational_entropy_at_298_K_by_r²SCAN_in_J/(K·mol_of_atoms)": 24.0, "harmonic_heat_capacity_at_298_K_by_r²SCAN_in_J/(K·mol_of_atoms)": 21.9}, "structure": {"origin_choice": 2, "cell": {"a": 10.002}, "sites": [["Zn", "8a", 0.125, 0.125, 0.125], ["Cr", "16d", 0.5, 0.5, 0.5], ["S", "32e", 0.2596, 0.2596, 0.2596]], "relaxed_in": "r²SCAN", "starting_structure": "a measured one from the Crystallography Open Database"}, "notes_on_the_results": {"notes": ["Harmonic phonons with r²SCAN, by frozen waves at 3 distinct wavevectors, interpolated by phonopy from a superlattice that is at least 14 Å across. The LO–TO splitting is from Born charges and ε∞ found by perturbation theory with PBEsol+U, on the crystal as relaxed in that.", "Stability: no mode is imaginary at the wavevectors that were calculated, and the interpolation finds none between them, though it can miss a weak instability to a uniform strain.", "At Γ the optical modes are at 130 (×3), 132 (×3), 140 (×3), 212 (×2), 245 (×3), 253 (×3), 257 (×2), 291 (×3), 306 (×3), 310 (×2), 310, 329 (×3), 344 (×3), 370 (×3), 378 and 386 cm⁻¹. That is without the field of a longitudinal wave, which raises no mode above the highest. The whole spectrum's top is 399 cm⁻¹.", "On the zone's boundary, where a wave doubles the cell, the lowest mode at each point is 78 cm⁻¹ at L and 95 cm⁻¹ at X. The softest has 42% of its kinetic energy on S, 37% on Cr and 20% on Zn, and moves the atoms mostly across the wavevector.", "The spectrum has no gap wider than 6 cm⁻¹.", "The mean frequency is 250 cm⁻¹. By element it is 150 for Zn, 243 for Cr and 279 for S. At 298 K the root-mean-square displacement along one axis is 0.088 Å for Zn, 0.072 Å for Cr and 0.076 Å for S.", "The zero-point energy is 46.6 meV per atom, and the vibrational free energy, with it, is 13 meV per atom at 298 K, −90 at 600 K and −285 at 1000 K. At 298 K the entropy is 24.0 and the heat capacity at constant volume 21.9 J/(K·mol of atoms), which is 88% of 3R. These leave out anharmonicity, thermal expansion and the spins' part.", "Along (ζ, 0, 0), ζ = 0: 0 (×3), 130 (×2), 132 (×4), 140 (×3), 212 (×2), 245 (×3), 253 (×2), 255, 257 (×2), 291 (×3), 306 (×3), 310 (×2), 310, 329 (×2), 344 (×3), 345, 370 (×2), 378, 381, 386; ζ = 1/2*: 60 (×2), 98, 122 (×2), 126, 132 (×2), 136, 153 (×2), 153, 200, 210, 225 (×2), 242, 253, 258, 269 (×2), 269, 272, 296 (×2), 303, 304 (×2), 305, 306, 322, 329 (×2), 342 (×2), 347, 355, 366 (×2), 372, 372, 388; ζ = 1: 95 (×2), 113 (×2), 127 (×2), 132 (×2), 177 (×2), 178 (×2), 181 (×2), 194 (×2), 239 (×2), 259 (×2), 289 (×2), 289 (×2), 290 (×2), 303 (×2), 308 (×2), 327 (×2), 338 (×2), 346 (×2), 359 (×2), 365 (×2), 370 (×2).", "Along (ζ, ζ, 0), ζ = 0: as above; ζ = 1/2*: 73, 85, 105, 119, 126, 127, 127, 138, 146, 146, 156, 180, 185, 206, 221, 223, 225, 254, 260, 261, 267, 280, 286, 289, 296, 300, 300, 304, 308, 309, 325, 326, 329, 338, 347, 351, 352, 355, 360, 374, 374, 391; ζ = 1: 95 (×2), 113 (×2), 127 (×2), 132 (×2), 177 (×2), 178 (×2), 181 (×2), 194 (×2), 239 (×2), 259 (×2), 289 (×2), 289 (×2), 290 (×2), 303 (×2), 308 (×2), 327 (×2), 338 (×2), 346 (×2), 359 (×2), 365 (×2), 370 (×2).", "Along (ζ, ζ, ζ), ζ = 0: as above; ζ = 1/4*: 46 (×2), 93, 118 (×2), 130 (×2), 131, 135, 141, 157 (×2), 205 (×2), 235 (×2), 237, 252, 257 (×2), 270 (×2), 280, 295 (×2), 300, 303 (×2), 308 (×2), 315, 327 (×2), 343, 344 (×2), 357, 363 (×2), 373, 379, 394; ζ = 1/2: 78 (×2), 99 (×2), 128, 129 (×2), 131, 140, 176, 184 (×2), 185 (×2), 188, 232 (×2), 259 (×2), 261, 273, 285 (×2), 289 (×2), 292, 305 (×2), 308 (×2), 326 (×2), 331, 333, 343 (×2), 355 (×2), 360, 371, 379, 399."]}, "run_times": {"this_calculation": ["r²SCAN single point (14 atoms, 6×6×6 k-mesh, spin-polarised): 26 s on 4 vCPUs (Intel Xeon).", "r²SCAN single point, 14 runs (spin-polarised): from 58 s (14 atoms, 6×6×6 k-mesh) to 4.4 min (28 atoms, 108 k-points) on 16 vCPUs, summing to 36 min.", "PBEsol+U single point, 2 runs (14 atoms, spin-polarised): 8 s (4×4×4 k-mesh) and 25 s (6×6×6 k-mesh) on 4 vCPUs (Intel Xeon).", "PBEsol+U relaxation (14 atoms, 4×4×4 k-mesh, spin-polarised, 4 steps): 30 s on 4 vCPUs (Intel Xeon).", "PBEsol+U single point with band energies, 2 runs (14 atoms, 6×6×6 k-mesh, spin-polarised): 21 s (bands at 2 k-points) and 27 s (bands at 20 k-points) on 4 vCPUs (Intel Xeon).", "PBEsol+U DFPT permittivity and Born charges with their ground state (14 atoms, 5×5×5 k-mesh, 8×8×8 k-mesh for the field's response in a reduced basis, spin-polarised): 76 s on 16 vCPUs (AMD EPYC).", "phonopy, phonon spectrum and thermal properties from given force constants (14 atoms): 4 s on 4 vCPUs (Intel Xeon).", "phonopy, phonon dispersion from given force constants (14 atoms): 2 s on 4 vCPUs (Intel Xeon).", "Together these used 10 vCPU-hours."]}}